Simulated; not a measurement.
{"material": "amorphous B₀.₅Si₀.₅O₀.₇N₀.₇ on GaN", "family": "amorphous insulators on GaN and silicon carbide", "design": {"channel": "GaN", "host": "Si", "guest": "B", "share": 0.5, "nitrogen": 0.5}, "what": "one periodic stack of amorphous B₀.₅Si₀.₅O₀.₇N₀.₇ and GaN(0001), with two interfaces", "formula": "Ga120B30H18N166O45Si30", "method": "Quenched from the melt with the learned potential PET-MAD, and partly relaxed in r²SCAN with the channel's inner planes held. The barriers use this stack's line-up, HSE06 edges for the channel, and dielectric-dependent PBE0 edges for the vibrating glass. The channel is two mirrored halves, whose backs are capped with hydrogen and face each other across a gap.", "check_against_measurements": {"summary": "Barriers for holes were compared with 18 photoemission values from three groups, mostly of simple oxides on GaN. A change of insulator within one group's values was 0.63 eV off, against 1.03 eV for predicting no change, but among the metal oxides alone it was hardly better than predicting no change. Barriers for electrons failed the same check (1.6 eV off, no better than no change), and oxynitrides, the interface's own dipole and the other properties are unchecked.", "properties": {"barrier for holes": {"bar": "missed, with an error in a change of 0.63 eV, where 0.5 was allowed and predicting no change gives 1.03", "least_change_taken_as_resolved": "0.65 eV"}}, "failed": {"barrier for electrons": "an error in a change of 1.63 eV, against a bar of 0.50 and 1.60 for predicting no change"}}, "known_limit": "Against 12 measured cases on GaN and SiC, ten of this method's conduction edges were within about 0.8 eV, as often high as low. MgO's was about 3 eV too low, and that of an oxide of Al and Ti 1.5 eV too high. So a change in the barrier for electrons between insulators was no better than predicting none.", "caveats": ["By our own rule, a cell is partly crystallised if its cations' strongest Bragg peak is over half a perfect crystal's. Glassy ones have 0.15 to 0.4 of it, and some lie between.", "The hybrid's gaps of these glasses can miss those of real films by about 2 eV either way. Silica's is 9.9 eV against a measured 8.9 (Afanas'ev and Stesmans, 2000), and MgO's barriers on GaN are 2.3 eV for holes and 0.1 for electrons, against a measured 1.2 and 2.8 (Supardan and colleagues, 2019)."], "against_photoemission": "This very pair wasn't compared. In the check's SiO₂ on GaN, the barrier for holes is within 0.1 eV of the median of 2 series of measurements (whose values span 1.2 eV). In the check's Si₃N₄ on GaN, the barrier for holes is 0.53 eV above one group's measured value. Nitrogen moves the valence edge, and this design may miss by another amount.", "quench_ps": 13.8, "partly_crystallised": false, "strongest_bragg_peak_of_the_cations": 0.14, "barriers_ev": {"electrons": null, "holes": null}, "r2scan_gap_at_one_k_point_ev": 0.088, "largest_force_left_ev_angstrom": 0.21, "structure_from_learned_potential": {"lattice_angstrom": [[9.567, 5.524, 0.0], [-9.567, 5.524, 0.0], [0.0, 0.0, 49.24]], "sites_fractional": [["Ga", 0.9952, 0.4916, 0.5701], ["Ga", 0.1744, 0.8234, 0.5718], ["Ga", 0.0017, 0.9958, 0.5646], ["Ga", 0.1664, 0.3321, 0.5691], ["Ga", 0.3336, 0.665, 0.5653], ["Ga", 0.3385, 0.1673, 0.5633], ["Ga", 0.502, 0.5038, 0.5668], ["Ga", 0.6687, 0.8302, 0.569], ["Ga", 0.5024, 0.0005, 0.5678], ["Ga", 0.6594, 0.3286, 0.5704], ["Ga", 0.8342, 0.6616, 0.5729], ["Ga", 0.8252, 0.156, 0.5706], ["N", 0.162, 0.6577, 0.5559], ["N", 0.3299, 0.9956, 0.5565], ["N", 0.1681, 0.1642, 0.5567], ["N", 0.3301, 0.4961, 0.5551], ["N", 0.5015, 0.8339, 0.5552], ["N", 0.4984, 0.3361, 0.5548], ["N", 0.6758, 0.6684, 0.556], ["N", 0.8363, 0.9963, 0.5562], ["N", 0.6677, 0.1674, 0.5559], ["N", 0.8286, 0.4942, 0.5576], ["N", 0.007, 0.83, 0.5592], ["N", 0.9947, 0.3236, 0.5579], ["Ga", 0.1651, 0.6651, 0.5165], ["Ga", 0.3325, 0.9975, 0.5163], ["Ga", 0.1667, 0.1674, 0.5157], ["Ga", 0.3329, 0.4993, 0.516], ["Ga", 0.5008, 0.834, 0.5161], ["Ga", 0.5019, 0.3352, 0.5155], ["Ga", 0.6693, 0.6678, 0.5168], ["Ga", 0.8323, 0.9999, 0.5163], ["Ga", 0.6675, 0.1677, 0.5168], ["Ga", 0.8323, 0.4992, 0.5178], ["Ga", 0.0004, 0.8305, 0.5175], ["Ga", 0.9985, 0.3321, 0.5176], ["N", 0.0, 0.5, 0.5041], ["N", 0.1667, 0.8333, 0.5041], ["N", 0.0, 0.0, 0.5041], ["N", 0.1667, 0.3333, 0.5041], ["N", 0.3333, 0.6667, 0.5041], ["N", 0.3333, 0.1667, 0.5041], ["N", 0.5, 0.5, 0.5041], ["N", 0.6667, 0.8333, 0.5041], ["N", 0.5, 0.0, 0.5041], ["N", 0.6667, 0.3333, 0.5041], ["N", 0.8333, 0.6667, 0.5041], ["N", 0.8333, 0.1667, 0.5041], ["Ga", 0.0, 0.5, 0.4643], ["Ga", 0.1667, 0.8333, 0.4643], ["Ga", 0.0, 0.0, 0.4643], ["Ga", 0.1667, 0.3333, 0.4643], ["Ga", 0.3333, 0.6667, 0.4643], ["Ga", 0.3333, 0.1667, 0.4643], ["Ga", 0.5, 0.5, 0.4643], ["Ga", 0.6667, 0.8333, 0.4643], ["Ga", 0.5, 0.0, 0.4643], ["Ga", 0.6667, 0.3333, 0.4643], ["Ga", 0.8333, 0.6667, 0.4643], ["Ga", 0.8333, 0.1667, 0.4643], ["N", 0.1667, 0.6667, 0.4513], ["N", 0.3333, 1.0, 0.4513], ["N", 0.1667, 0.1667, 0.4513], ["N", 0.3333, 0.5, 0.4513], ["N", 0.5, 0.8333, 0.4513], ["N", 0.5, 0.3333, 0.4513], ["N", 0.6667, 0.6667, 0.4513], ["N", 0.8333, 1.0, 0.4513], ["N", 0.6667, 0.1667, 0.4513], ["N", 0.8333, 0.5, 0.4513], ["N", 0.0, 0.8333, 0.4513], ["N", 1.0, 0.3333, 0.4513], ["Ga", 0.1667, 0.6667, 0.4116], ["Ga", 0.3333, 1.0, 0.4116], ["Ga", 0.1667, 0.1667, 0.4116], ["Ga", 0.3333, 0.5, 0.4116], ["Ga", 0.5, 0.8333, 0.4116], ["Ga", 0.5, 0.3333, 0.4116], ["Ga", 0.6667, 0.6667, 0.4116], ["Ga", 0.8333, 1.0, 0.4116], ["Ga", 0.6667, 0.1667, 0.4116], ["Ga", 0.8333, 0.5, 0.4116], ["Ga", 0.0, 0.8333, 0.4116], ["Ga", 1.0, 0.3333, 0.4116], ["N", 0.0, 0.5, 0.3986], ["N", 0.1667, 0.8333, 0.3986], ["N", 0.0, 0.0, 0.3986], ["N", 0.1667, 0.3333, 0.3986], ["N", 0.3333, 0.6667, 0.3986], ["N", 0.3333, 0.1667, 0.3986], ["N", 0.5, 0.5, 0.3986], ["N", 0.6667, 0.8333, 0.3986], ["N", 0.5, 0.0, 0.3986], ["N", 0.6667, 0.3333, 0.3986], ["N", 0.8333, 0.6667, 0.3986], ["N", 0.8333, 0.1667, 0.3986], ["Ga", 0.0, 0.5, 0.3588], ["Ga", 0.1667, 0.8333, 0.3588], ["Ga", 0.0, 0.0, 0.3588], ["Ga", 0.1667, 0.3333, 0.3588], ["Ga", 0.3333, 0.6667, 0.3588], ["Ga", 0.3333, 0.1667, 0.3588], ["Ga", 0.5, 0.5, 0.3588], ["Ga", 0.6667, 0.8333, 0.3588], ["Ga", 0.5, 0.0, 0.3588], ["Ga", 0.6667, 0.3333, 0.3588], ["Ga", 0.8333, 0.6667, 0.3588], ["Ga", 0.8333, 0.1667, 0.3588], ["N", 0.1667, 0.6667, 0.3458], ["N", 0.3333, 1.0, 0.3458], ["N", 0.1667, 0.1667, 0.3458], ["N", 0.3333, 0.5, 0.3458], ["N", 0.5, 0.8333, 0.3458], ["N", 0.5, 0.3333, 0.3458], ["N", 0.6667, 0.6667, 0.3458], ["N", 0.8333, 1.0, 0.3458], ["N", 0.6667, 0.1667, 0.3458], ["N", 0.8333, 0.5, 0.3458], ["N", 0.0, 0.8333, 0.3458], ["N", 1.0, 0.3333, 0.3458], ["H", 0.3333, 1.0, 0.3251], ["H", 0.1667, 0.1667, 0.3251], ["H", 0.3333, 0.5, 0.3251], ["H", 0.5, 0.8333, 0.3251], ["H", 0.6667, 0.6667, 0.3251], ["H", 0.6667, 0.1667, 0.3251], ["H", 0.8333, 0.5, 0.3251], ["H", 0.0, 0.8333, 0.3251], ["H", 1.0, 0.3333, 0.3251], ["Ga", 0.9978, 0.4972, 0.0007], ["Ga", 0.1701, 0.8491, 0.0022], ["Ga", 0.0033, 0.0066, 0.002], ["Ga", 0.191, 0.3446, 0.0004], ["Ga", 0.34, 0.6782, 0.9995], ["Ga", 0.3479, 0.1899, 0.9971], ["Ga", 0.4895, 0.4921, 0.9998], ["Ga", 0.6706, 0.842, 0.9999], ["Ga", 0.5006, 0.0196, 0.999], ["Ga", 0.6837, 0.3369, 0.9981], ["Ga", 0.8356, 0.6718, 0.0006], ["Ga", 0.8476, 0.171, 0.9975], ["N", 0.1679, 0.6744, 0.0118], ["N", 0.3347, 0.0136, 0.0132], ["N", 0.1713, 0.169, 0.0132], ["N", 0.3404, 0.5181, 0.0151], ["N", 0.5037, 0.8483, 0.0112], ["N", 0.5173, 0.3402, 0.0126], ["N", 0.6607, 0.6656, 0.0114], ["N", 0.8376, 0.0031, 0.014], ["N", 0.679, 0.1687, 0.0126], ["N", 0.838, 0.5069, 0.0135], ["N", 0.0004, 0.8396, 0.0144], ["N", 0.0128, 0.3369, 0.0113], ["Ga", 0.1669, 0.6671, 0.0524], ["Ga", 0.3342, 0.0026, 0.0527], ["Ga", 0.1679, 0.1666, 0.0528], ["Ga", 0.3343, 0.5025, 0.0537], ["Ga", 0.5004, 0.8357, 0.0519], ["Ga", 0.5025, 0.3335, 0.0522], ["Ga", 0.665, 0.6659, 0.0521], ["Ga", 0.8338, 0.0007, 0.0531], ["Ga", 0.6685, 0.1668, 0.0521], ["Ga", 0.8328, 0.5001, 0.0528], ["Ga", 0.9998, 0.834, 0.0536], ["Ga", 0.0013, 0.3328, 0.0521], ["N", 0.0, 0.5, 0.0657], ["N", 0.1667, 0.8333, 0.0657], ["N", 0.0, 0.0, 0.0657], ["N", 0.1667, 0.3333, 0.0657], ["N", 0.3333, 0.6667, 0.0657], ["N", 0.3333, 0.1667, 0.0657], ["N", 0.5, 0.5, 0.0657], ["N", 0.6667, 0.8333, 0.0657], ["N", 0.5, 0.0, 0.0657], ["N", 0.6667, 0.3333, 0.0657], ["N", 0.8333, 0.6667, 0.0657], ["N", 0.8333, 0.1667, 0.0657], ["Ga", 0.0, 0.5, 0.1055], ["Ga", 0.1667, 0.8333, 0.1055], ["Ga", 0.0, 0.0, 0.1055], ["Ga", 0.1667, 0.3333, 0.1055], ["Ga", 0.3333, 0.6667, 0.1055], ["Ga", 0.3333, 0.1667, 0.1055], ["Ga", 0.5, 0.5, 0.1055], ["Ga", 0.6667, 0.8333, 0.1055], ["Ga", 0.5, 0.0, 0.1055], ["Ga", 0.6667, 0.3333, 0.1055], ["Ga", 0.8333, 0.6667, 0.1055], ["Ga", 0.8333, 0.1667, 0.1055], ["N", 0.1667, 0.6667, 0.1185], ["N", 0.3333, 1.0, 0.1185], ["N", 0.1667, 0.1667, 0.1185], ["N", 0.3333, 0.5, 0.1185], ["N", 0.5, 0.8333, 0.1185], ["N", 0.5, 0.3333, 0.1185], ["N", 0.6667, 0.6667, 0.1185], ["N", 0.8333, 1.0, 0.1185], ["N", 0.6667, 0.1667, 0.1185], ["N", 0.8333, 0.5, 0.1185], ["N", 0.0, 0.8333, 0.1185], ["N", 1.0, 0.3333, 0.1185], ["Ga", 0.1667, 0.6667, 0.1582], ["Ga", 0.3333, 1.0, 0.1582], ["Ga", 0.1667, 0.1667, 0.1582], ["Ga", 0.3333, 0.5, 0.1582], ["Ga", 0.5, 0.8333, 0.1582], ["Ga", 0.5, 0.3333, 0.1582], ["Ga", 0.6667, 0.6667, 0.1582], ["Ga", 0.8333, 1.0, 0.1582], ["Ga", 0.6667, 0.1667, 0.1582], ["Ga", 0.8333, 0.5, 0.1582], ["Ga", 0.0, 0.8333, 0.1582], ["Ga", 1.0, 0.3333, 0.1582], ["N", 0.0, 0.5, 0.1712], ["N", 0.1667, 0.8333, 0.1712], ["N", 0.0, 0.0, 0.1712], ["N", 0.1667, 0.3333, 0.1712], ["N", 0.3333, 0.6667, 0.1712], ["N", 0.3333, 0.1667, 0.1712], ["N", 0.5, 0.5, 0.1712], ["N", 0.6667, 0.8333, 0.1712], ["N", 0.5, 0.0, 0.1712], ["N", 0.6667, 0.3333, 0.1712], ["N", 0.8333, 0.6667, 0.1712], ["N", 0.8333, 0.1667, 0.1712], ["Ga", 0.0, 0.5, 0.211], ["Ga", 0.1667, 0.8333, 0.211], ["Ga", 0.0, 0.0, 0.211], ["Ga", 0.1667, 0.3333, 0.211], ["Ga", 0.3333, 0.6667, 0.211], ["Ga", 0.3333, 0.1667, 0.211], ["Ga", 0.5, 0.5, 0.211], ["Ga", 0.6667, 0.8333, 0.211], ["Ga", 0.5, 0.0, 0.211], ["Ga", 0.6667, 0.3333, 0.211], ["Ga", 0.8333, 0.6667, 0.211], ["Ga", 0.8333, 0.1667, 0.211], ["N", 0.1667, 0.6667, 0.224], ["N", 0.3333, 1.0, 0.224], ["N", 0.1667, 0.1667, 0.224], ["N", 0.3333, 0.5, 0.224], ["N", 0.5, 0.8333, 0.224], ["N", 0.5, 0.3333, 0.224], ["N", 0.6667, 0.6667, 0.224], ["N", 0.8333, 1.0, 0.224], ["N", 0.6667, 0.1667, 0.224], ["N", 0.8333, 0.5, 0.224], ["N", 0.0, 0.8333, 0.224], ["N", 1.0, 0.3333, 0.224], ["H", 0.3333, 1.0, 0.2447], ["H", 0.1667, 0.1667, 0.2447], ["H", 0.3333, 0.5, 0.2447], ["H", 0.5, 0.8333, 0.2447], ["H", 0.6667, 0.6667, 0.2447], ["H", 0.6667, 0.1667, 0.2447], ["H", 0.8333, 0.5, 0.2447], ["H", 0.0, 0.8333, 0.2447], ["H", 1.0, 0.3333, 0.2447], ["N", 0.6344, 0.6262, 0.9252], ["N", 0.6267, 0.9682, 0.6454], ["N", 0.3407, 0.3591, 0.9743], ["N", 0.8846, 0.0906, 0.8648], ["N", 0.1435, 0.8253, 0.9627], ["O", 0.3545, 0.2007, 0.6871], ["O", 0.3586, 0.6779, 0.6042], ["O", 0.1309, 0.2697, 0.9396], ["O", 0.9463, 0.791, 0.7403], ["O", 0.7919, 0.4257, 0.6434], ["B", 0.6425, 0.5741, 0.7782], ["B", 0.803, 0.9739, 0.8887], ["O", 0.9112, 0.0177, 0.7243], ["Si", 0.6422, 0.4406, 0.8588], ["Si", 0.4571, 0.2657, 0.9025], ["Si", 0.2437, 0.0325, 0.6847], ["O", 0.8259, 0.5571, 0.7159], ["O", 0.9734, 0.353, 0.6751], ["B", 0.0977, 0.7096, 0.7675], ["B", 0.7314, 0.4223, 0.711], ["B", 0.5722, 0.6767, 0.7516], ["N", 0.8649, 0.1244, 0.9603], ["O", 0.6501, 0.8209, 0.6918], ["N", 0.451, 0.6097, 0.6491], ["O", 0.5426, 0.6529, 0.8772], ["N", 0.9397, 0.0638, 0.9081], ["O", 0.8721, 0.0296, 0.6665], ["N", 0.3004, 0.6841, 0.9614], ["B", 0.0033, 0.1386, 0.8831], ["N", 0.0067, 0.555, 0.7688], ["O", 0.4052, 0.4302, 0.7188], ["B", 0.0308, 0.4173, 0.8561], ["B", 0.2822, 0.7265, 0.6196], ["Si", 0.7091, 0.9605, 0.6742], ["Si", 0.4294, 0.2979, 0.7139], ["B", 0.3573, 0.0989, 0.8226], ["N", 0.4734, 0.7753, 0.9199], ["N", 0.7462, 0.3231, 0.9621], ["Si", 0.9889, 0.1191, 0.9411], ["Si", 0.1215, 0.3545, 0.6786], ["N", 0.592, 0.2515, 0.9154], ["O", 0.9107, 0.8461, 0.6399], ["N", 0.6497, 0.0709, 0.6871], ["O", 0.0073, 0.844, 0.9192], ["O", 0.7537, 0.3276, 0.7909], ["N", 0.0177, 0.6909, 0.648], ["B", 0.8688, 0.4322, 0.948], ["Si", 0.8654, 0.165, 0.8366], ["N", 0.915, 0.6045, 0.815], ["O", 0.0008, 0.3301, 0.836], ["B", 0.7106, 0.1961, 0.6975], ["N", 0.1308, 0.0759, 0.7454], ["N", 0.2638, 0.5173, 0.6848], ["Si", 0.924, 0.5266, 0.8878], ["Si", 0.9618, 0.9394, 0.7472], ["Si", 0.9497, 0.829, 0.8889], ["N", 0.5825, 0.2817, 0.6053], ["N", 0.1812, 0.7391, 0.7434], ["O", 0.722, 0.172, 0.8329], ["O", 0.1456, 0.2867, 0.6524], ["Si", 0.9237, 0.5464, 0.6266], ["B", 0.6019, 0.0726, 0.6576], ["O", 0.3787, 0.1911, 0.7391], ["N", 0.1274, 0.2913, 0.7104], ["O", 0.9956, 0.4825, 0.6074], ["Si", 0.6399, 0.2383, 0.8165], ["O", 0.4988, 0.3706, 0.8761], ["N", 0.4708, 0.1207, 0.8103], ["Si", 0.7187, 0.7328, 0.9494], ["O", 0.8873, 0.1096, 0.8072], ["O", 0.5092, 0.5503, 0.602], ["N", 0.7532, 0.4078, 0.8768], ["O", 0.6306, 0.3699, 0.8293], ["N", 0.798, 0.8314, 0.8809], ["Si", 0.274, 0.4564, 0.7168], ["N", 0.8741, 0.6528, 0.6096], ["Si", 0.6107, 0.1801, 0.946], ["B", 0.2498, 0.0716, 0.7364], ["B", 0.5825, 0.9191, 0.9183], ["O", 0.0535, 0.0938, 0.624], ["O", 0.5945, 0.3692, 0.7112], ["B", 0.6809, 0.7036, 0.8701], ["O", 0.0991, 0.0258, 0.6755], ["N", 0.2747, 0.6956, 0.6486], ["N", 0.6405, 0.8318, 0.6068], ["B", 0.9354, 0.396, 0.6978], ["Si", 0.3011, 0.3738, 0.9414], ["N", 0.5461, 0.6102, 0.7769], ["Si", 0.1459, 0.6752, 0.9616], ["O", 0.2358, 0.5203, 0.7428], ["Si", 0.5082, 0.6432, 0.9098], ["N", 0.2385, 0.9644, 0.7166], ["N", 0.7505, 0.5549, 0.7694], ["O", 0.4793, 0.1198, 0.9676], ["O", 0.2643, 0.9391, 0.6614], ["Si", 0.5033, 0.6758, 0.6164], ["O", 0.3381, 0.1216, 0.8885], ["O", 0.1482, 0.2172, 0.8763], ["N", 0.9959, 0.8343, 0.827], ["N", 0.7852, 0.3325, 0.7027], ["O", 0.771, 0.0913, 0.6056], ["Si", 0.0098, 0.846, 0.9517], ["B", 0.4973, 0.512, 0.6524], ["B", 0.6798, 0.9676, 0.6178], ["O", 0.3753, 0.3077, 0.9233], ["N", 0.0772, 0.9567, 0.8697], ["Si", 0.6236, 0.3425, 0.6388], ["B", 0.7272, 0.0056, 0.954], ["B", 0.6216, 0.763, 0.7169], ["O", 0.9915, 0.2007, 0.7632], ["N", 0.8518, 0.7213, 0.9633], ["B", 0.9264, 0.0918, 0.7827], ["N", 0.3508, 0.5351, 0.9273], ["O", 0.0242, 0.4814, 0.7159], ["B", 0.7256, 0.36, 0.9049], ["B", 0.0996, 0.9493, 0.8417], ["O", 0.8973, 0.9571, 0.7756], ["O", 0.5191, 0.7478, 0.7354], ["N", 0.5623, 0.1634, 0.6461], ["N", 0.6252, 0.0298, 0.9399], ["N", 0.6784, 0.689, 0.7308], ["Si", 0.0488, 0.1685, 0.7346], ["Si", 0.1124, 0.5611, 0.7426], ["Si", 0.9876, 0.0009, 0.6523], ["N", 0.7064, 0.6152, 0.8508], ["N", 0.0534, 0.5068, 0.8747], ["N", 0.5491, 0.4313, 0.6513], ["O", 0.0996, 0.8019, 0.7857], ["B", 0.3322, 0.6138, 0.662], ["N", 0.2362, 0.0775, 0.8351], ["N", 0.9474, 0.6832, 0.8757], ["O", 0.177, 0.7413, 0.6958], ["B", 0.3673, 0.6678, 0.9376], ["N", 0.9999, 0.5222, 0.9617], ["B", 0.2013, 0.8198, 0.7192], ["B", 0.1274, 0.2388, 0.6262], ["B", 0.0121, 0.7499, 0.8076], ["Si", 0.1784, 0.7657, 0.6633], ["Si", 0.8803, 0.6769, 0.8439], ["Si", 0.2157, 0.1168, 0.8703], ["Si", 0.7983, 0.6458, 0.7388], ["B", 0.539, 0.1437, 0.6165], ["O", 0.671, 0.9554, 0.8962], ["O", 0.4888, 0.0199, 0.6041], ["O", 0.1826, 0.3267, 0.6055], ["N", 0.8564, 0.4447, 0.919], ["O", 0.2219, 0.7897, 0.6066], ["N", 0.6955, 0.8622, 0.9609], ["B", 0.9371, 0.7431, 0.6328], ["O", 0.0322, 0.0067, 0.9597], ["Si", 0.8541, 0.4949, 0.7879]]}, "structure_after_r2scan": {"lattice_angstrom": [[9.567, 5.524, 0.0], [-9.567, 5.524, 0.0], [0.0, 0.0, 49.24]], "sites_fractional": [["Ga", 0.9926, 0.4879, 0.5707], ["Ga", 0.1719, 0.8205, 0.5723], ["Ga", 0.0004, 0.9944, 0.5661], ["Ga", 0.1639, 0.3296, 0.5702], ["Ga", 0.3313, 0.6624, 0.5658], ["Ga", 0.3391, 0.1661, 0.5659], ["Ga", 0.5, 0.5009, 0.5673], ["Ga", 0.6662, 0.8269, 0.5701], ["Ga", 0.4996, 0.9968, 0.5683], ["Ga", 0.6555, 0.3247, 0.5711], ["Ga", 0.832, 0.6578, 0.5733], ["Ga", 0.822, 0.1522, 0.5717], ["N", 0.1597, 0.6546, 0.5561], ["N", 0.3282, 0.9935, 0.5569], ["N", 0.1677, 0.1628, 0.5575], ["N", 0.3279, 0.4937, 0.5555], ["N", 0.4996, 0.8309, 0.5556], ["N", 0.4973, 0.3344, 0.5549], ["N", 0.6734, 0.6659, 0.5564], ["N", 0.8338, 0.9932, 0.5568], ["N", 0.6653, 0.1643, 0.5563], ["N", 0.8264, 0.4905, 0.5578], ["N", 0.0048, 0.8277, 0.5595], ["N", 0.9922, 0.3203, 0.5582], ["Ga", 0.1648, 0.6648, 0.5168], ["Ga", 0.3323, 0.998, 0.5168], ["Ga", 0.1671, 0.1673, 0.5165], ["Ga", 0.3325, 0.4988, 0.5163], ["Ga", 0.5007, 0.8337, 0.5164], ["Ga", 0.5012, 0.3346, 0.5159], ["Ga", 0.669, 0.6675, 0.5172], ["Ga", 0.8322, 0.9995, 0.5168], ["Ga", 0.6673, 0.1675, 0.5172], ["Ga", 0.8318, 0.4985, 0.5181], ["Ga", 0.0003, 0.8306, 0.5178], ["Ga", 0.9982, 0.3315, 0.518], ["N", 0.0, 0.5, 0.5041], ["N", 0.1667, 0.8333, 0.5041], ["N", 0.0, 0.0, 0.5041], ["N", 0.1667, 0.3333, 0.5041], ["N", 0.3333, 0.6667, 0.5041], ["N", 0.3333, 0.1667, 0.5041], ["N", 0.5, 0.5, 0.5041], ["N", 0.6667, 0.8333, 0.5041], ["N", 0.5, 0.0, 0.5041], ["N", 0.6667, 0.3333, 0.5041], ["N", 0.8333, 0.6667, 0.5041], ["N", 0.8333, 0.1667, 0.5041], ["Ga", 0.0, 0.5, 0.4643], ["Ga", 0.1667, 0.8333, 0.4643], ["Ga", 0.0, 0.0, 0.4643], ["Ga", 0.1667, 0.3333, 0.4643], ["Ga", 0.3333, 0.6667, 0.4643], ["Ga", 0.3333, 0.1667, 0.4643], ["Ga", 0.5, 0.5, 0.4643], ["Ga", 0.6667, 0.8333, 0.4643], ["Ga", 0.5, 0.0, 0.4643], ["Ga", 0.6667, 0.3333, 0.4643], ["Ga", 0.8333, 0.6667, 0.4643], ["Ga", 0.8333, 0.1667, 0.4643], ["N", 0.1667, 0.6667, 0.4513], ["N", 0.3333, 1.0, 0.4513], ["N", 0.1667, 0.1667, 0.4513], ["N", 0.3333, 0.5, 0.4513], ["N", 0.5, 0.8333, 0.4513], ["N", 0.5, 0.3333, 0.4513], ["N", 0.6667, 0.6667, 0.4513], ["N", 0.8333, 1.0, 0.4513], ["N", 0.6667, 0.1667, 0.4513], ["N", 0.8333, 0.5, 0.4513], ["N", 0.0, 0.8333, 0.4513], ["N", 1.0, 0.3333, 0.4513], ["Ga", 0.1667, 0.6667, 0.4116], ["Ga", 0.3333, 1.0, 0.4116], ["Ga", 0.1667, 0.1667, 0.4116], ["Ga", 0.3333, 0.5, 0.4116], ["Ga", 0.5, 0.8333, 0.4116], ["Ga", 0.5, 0.3333, 0.4116], ["Ga", 0.6667, 0.6667, 0.4116], ["Ga", 0.8333, 1.0, 0.4116], ["Ga", 0.6667, 0.1667, 0.4116], ["Ga", 0.8333, 0.5, 0.4116], ["Ga", 0.0, 0.8333, 0.4116], ["Ga", 1.0, 0.3333, 0.4116], ["N", 0.0, 0.5, 0.3986], ["N", 0.1667, 0.8333, 0.3986], ["N", 0.0, 0.0, 0.3986], ["N", 0.1667, 0.3333, 0.3986], ["N", 0.3333, 0.6667, 0.3986], ["N", 0.3333, 0.1667, 0.3986], ["N", 0.5, 0.5, 0.3986], ["N", 0.6667, 0.8333, 0.3986], ["N", 0.5, 0.0, 0.3986], ["N", 0.6667, 0.3333, 0.3986], ["N", 0.8333, 0.6667, 0.3986], ["N", 0.8333, 0.1667, 0.3986], ["Ga", 0.0, 0.5, 0.3588], ["Ga", 0.1667, 0.8333, 0.3588], ["Ga", 0.0, 0.0, 0.3588], ["Ga", 0.1667, 0.3333, 0.3588], ["Ga", 0.3333, 0.6667, 0.3588], ["Ga", 0.3333, 0.1667, 0.3588], ["Ga", 0.5, 0.5, 0.3588], ["Ga", 0.6667, 0.8333, 0.3588], ["Ga", 0.5, 0.0, 0.3588], ["Ga", 0.6667, 0.3333, 0.3588], ["Ga", 0.8333, 0.6667, 0.3588], ["Ga", 0.8333, 0.1667, 0.3588], ["N", 0.1667, 0.6667, 0.3458], ["N", 0.3333, 1.0, 0.3458], ["N", 0.1667, 0.1667, 0.3458], ["N", 0.3333, 0.5, 0.3458], ["N", 0.5, 0.8333, 0.3458], ["N", 0.5, 0.3333, 0.3458], ["N", 0.6667, 0.6667, 0.3458], ["N", 0.8333, 1.0, 0.3458], ["N", 0.6667, 0.1667, 0.3458], ["N", 0.8333, 0.5, 0.3458], ["N", 0.0, 0.8333, 0.3458], ["N", 1.0, 0.3333, 0.3458], ["H", 0.3333, 1.0, 0.3251], ["H", 0.1667, 0.1667, 0.3251], ["H", 0.3333, 0.5, 0.3251], ["H", 0.5, 0.8333, 0.3251], ["H", 0.6667, 0.6667, 0.3251], ["H", 0.6667, 0.1667, 0.3251], ["H", 0.8333, 0.5, 0.3251], ["H", 0.0, 0.8333, 0.3251], ["H", 1.0, 0.3333, 0.3251], ["Ga", 0.9986, 0.5003, 0.0007], ["Ga", 0.1673, 0.8455, 0.0023], ["Ga", 0.0026, 0.0071, 0.0019], ["Ga", 0.1903, 0.3437, 0.0001], ["Ga", 0.3339, 0.6775, 1.0], ["Ga", 0.35, 0.1893, 0.996], ["Ga", 0.4876, 0.4922, 1.0], ["Ga", 0.6689, 0.8422, 0.0002], ["Ga", 0.4982, 0.0192, 0.9992], ["Ga", 0.6816, 0.338, 0.9986], ["Ga", 0.8334, 0.6724, 0.0007], ["Ga", 0.8442, 0.1713, 0.998], ["N", 0.1653, 0.6737, 0.0133], ["N", 0.3317, 0.0109, 0.0134], ["N", 0.1717, 0.1689, 0.0131], ["N", 0.338, 0.5184, 0.0152], ["N", 0.5012, 0.8472, 0.0113], ["N", 0.5155, 0.3403, 0.013], ["N", 0.6593, 0.6664, 0.0116], ["N", 0.8368, 0.0034, 0.0142], ["N", 0.6762, 0.1689, 0.0129], ["N", 0.8375, 0.5079, 0.0136], ["N", 0.999, 0.8397, 0.0144], ["N", 0.0116, 0.3378, 0.0112], ["Ga", 0.1664, 0.6671, 0.0527], ["Ga", 0.3336, 0.0023, 0.0526], ["Ga", 0.1681, 0.1666, 0.0525], ["Ga", 0.3339, 0.5025, 0.0536], ["Ga", 0.4998, 0.8355, 0.0518], ["Ga", 0.502, 0.3333, 0.0522], ["Ga", 0.6645, 0.6658, 0.052], ["Ga", 0.8338, 0.0007, 0.053], ["Ga", 0.668, 0.1666, 0.0521], ["Ga", 0.8329, 0.5004, 0.0527], ["Ga", 0.9998, 0.8342, 0.0534], ["Ga", 0.0015, 0.3331, 0.0518], ["N", 0.0, 0.5, 0.0657], ["N", 0.1667, 0.8333, 0.0657], ["N", 0.0, 0.0, 0.0657], ["N", 0.1667, 0.3333, 0.0657], ["N", 0.3333, 0.6667, 0.0657], ["N", 0.3333, 0.1667, 0.0657], ["N", 0.5, 0.5, 0.0657], ["N", 0.6667, 0.8333, 0.0657], ["N", 0.5, 0.0, 0.0657], ["N", 0.6667, 0.3333, 0.0657], ["N", 0.8333, 0.6667, 0.0657], ["N", 0.8333, 0.1667, 0.0657], ["Ga", 0.0, 0.5, 0.1055], ["Ga", 0.1667, 0.8333, 0.1055], ["Ga", 0.0, 0.0, 0.1055], ["Ga", 0.1667, 0.3333, 0.1055], ["Ga", 0.3333, 0.6667, 0.1055], ["Ga", 0.3333, 0.1667, 0.1055], ["Ga", 0.5, 0.5, 0.1055], ["Ga", 0.6667, 0.8333, 0.1055], ["Ga", 0.5, 0.0, 0.1055], ["Ga", 0.6667, 0.3333, 0.1055], ["Ga", 0.8333, 0.6667, 0.1055], ["Ga", 0.8333, 0.1667, 0.1055], ["N", 0.1667, 0.6667, 0.1185], ["N", 0.3333, 1.0, 0.1185], ["N", 0.1667, 0.1667, 0.1185], ["N", 0.3333, 0.5, 0.1185], ["N", 0.5, 0.8333, 0.1185], ["N", 0.5, 0.3333, 0.1185], ["N", 0.6667, 0.6667, 0.1185], ["N", 0.8333, 1.0, 0.1185], ["N", 0.6667, 0.1667, 0.1185], ["N", 0.8333, 0.5, 0.1185], ["N", 0.0, 0.8333, 0.1185], ["N", 1.0, 0.3333, 0.1185], ["Ga", 0.1667, 0.6667, 0.1582], ["Ga", 0.3333, 1.0, 0.1582], ["Ga", 0.1667, 0.1667, 0.1582], ["Ga", 0.3333, 0.5, 0.1582], ["Ga", 0.5, 0.8333, 0.1582], ["Ga", 0.5, 0.3333, 0.1582], ["Ga", 0.6667, 0.6667, 0.1582], ["Ga", 0.8333, 1.0, 0.1582], ["Ga", 0.6667, 0.1667, 0.1582], ["Ga", 0.8333, 0.5, 0.1582], ["Ga", 0.0, 0.8333, 0.1582], ["Ga", 1.0, 0.3333, 0.1582], ["N", 0.0, 0.5, 0.1712], ["N", 0.1667, 0.8333, 0.1712], ["N", 0.0, 0.0, 0.1712], ["N", 0.1667, 0.3333, 0.1712], ["N", 0.3333, 0.6667, 0.1712], ["N", 0.3333, 0.1667, 0.1712], ["N", 0.5, 0.5, 0.1712], ["N", 0.6667, 0.8333, 0.1712], ["N", 0.5, 0.0, 0.1712], ["N", 0.6667, 0.3333, 0.1712], ["N", 0.8333, 0.6667, 0.1712], ["N", 0.8333, 0.1667, 0.1712], ["Ga", 0.0, 0.5, 0.211], ["Ga", 0.1667, 0.8333, 0.211], ["Ga", 0.0, 0.0, 0.211], ["Ga", 0.1667, 0.3333, 0.211], ["Ga", 0.3333, 0.6667, 0.211], ["Ga", 0.3333, 0.1667, 0.211], ["Ga", 0.5, 0.5, 0.211], ["Ga", 0.6667, 0.8333, 0.211], ["Ga", 0.5, 0.0, 0.211], ["Ga", 0.6667, 0.3333, 0.211], ["Ga", 0.8333, 0.6667, 0.211], ["Ga", 0.8333, 0.1667, 0.211], ["N", 0.1667, 0.6667, 0.224], ["N", 0.3333, 1.0, 0.224], ["N", 0.1667, 0.1667, 0.224], ["N", 0.3333, 0.5, 0.224], ["N", 0.5, 0.8333, 0.224], ["N", 0.5, 0.3333, 0.224], ["N", 0.6667, 0.6667, 0.224], ["N", 0.8333, 1.0, 0.224], ["N", 0.6667, 0.1667, 0.224], ["N", 0.8333, 0.5, 0.224], ["N", 0.0, 0.8333, 0.224], ["N", 1.0, 0.3333, 0.224], ["H", 0.3333, 1.0, 0.2447], ["H", 0.1667, 0.1667, 0.2447], ["H", 0.3333, 0.5, 0.2447], ["H", 0.5, 0.8333, 0.2447], ["H", 0.6667, 0.6667, 0.2447], ["H", 0.6667, 0.1667, 0.2447], ["H", 0.8333, 0.5, 0.2447], ["H", 0.0, 0.8333, 0.2447], ["H", 1.0, 0.3333, 0.2447], ["N", 0.6226, 0.6232, 0.9261], ["N", 0.6135, 0.9579, 0.6458], ["N", 0.3423, 0.3614, 0.9746], ["N", 0.8732, 0.0941, 0.866], ["N", 0.1369, 0.8257, 0.9628], ["O", 0.3478, 0.1849, 0.6889], ["O", 0.3523, 0.6714, 0.6047], ["O", 0.1226, 0.2737, 0.9436], ["O", 0.9145, 0.7855, 0.7416], ["O", 0.7795, 0.4159, 0.6432], ["B", 0.6003, 0.5356, 0.7777], ["B", 0.7945, 0.9767, 0.8893], ["O", 0.8844, 0.0183, 0.7247], ["Si", 0.6289, 0.4419, 0.8593], ["Si", 0.4442, 0.2651, 0.9023], ["Si", 0.2266, 0.021, 0.6854], ["O", 0.7979, 0.5475, 0.7172], ["O", 0.9588, 0.3459, 0.6757], ["B", 0.0785, 0.7029, 0.7678], ["B", 0.7092, 0.4099, 0.7132], ["B", 0.5177, 0.6155, 0.7488], ["N", 0.8555, 0.1233, 0.9609], ["O", 0.6115, 0.8023, 0.6928], ["N", 0.4399, 0.5989, 0.6497], ["O", 0.5343, 0.6584, 0.8779], ["N", 0.9352, 0.0694, 0.9089], ["O", 0.8495, 0.0007, 0.668], ["N", 0.2893, 0.6801, 0.962], ["B", 0.995, 0.1419, 0.8834], ["N", 0.9848, 0.5484, 0.7695], ["O", 0.3813, 0.4066, 0.72], ["B", 0.0173, 0.4183, 0.857], ["B", 0.2748, 0.7199, 0.6201], ["Si", 0.688, 0.9434, 0.6751], ["Si", 0.4083, 0.2767, 0.7167], ["B", 0.3403, 0.0979, 0.8213], ["N", 0.4647, 0.7744, 0.9213], ["N", 0.7386, 0.324, 0.9626], ["Si", 0.982, 0.1221, 0.9415], ["Si", 0.1091, 0.3512, 0.6804], ["N", 0.5801, 0.2546, 0.9162], ["O", 0.9133, 0.8425, 0.6394], ["N", 0.6391, 0.0627, 0.6875], ["O", 0.9998, 0.8482, 0.9193], ["O", 0.7369, 0.3226, 0.7924], ["N", 0.0061, 0.6775, 0.6487], ["B", 0.8593, 0.4334, 0.9481], ["Si", 0.8491, 0.1655, 0.8376], ["N", 0.8995, 0.6015, 0.8156], ["O", 0.983, 0.3312, 0.8368], ["B", 0.6955, 0.1893, 0.6974], ["N", 0.1009, 0.0647, 0.7459], ["N", 0.2528, 0.5142, 0.6857], ["Si", 0.9118, 0.5257, 0.8879], ["Si", 0.9301, 0.9354, 0.7474], ["Si", 0.9425, 0.8315, 0.8888], ["N", 0.5676, 0.272, 0.6057], ["N", 0.161, 0.7279, 0.7437], ["O", 0.7043, 0.1714, 0.8351], ["O", 0.1313, 0.2832, 0.6537], ["Si", 0.9134, 0.5361, 0.6268], ["B", 0.592, 0.064, 0.6579], ["O", 0.3473, 0.1682, 0.7414], ["N", 0.114, 0.292, 0.7118], ["O", 0.9862, 0.4718, 0.6079], ["Si", 0.6221, 0.2341, 0.8175], ["O", 0.49, 0.3801, 0.8778], ["N", 0.4556, 0.1169, 0.8104], ["Si", 0.7132, 0.7344, 0.9491], ["O", 0.8673, 0.1088, 0.8082], ["O", 0.5028, 0.5414, 0.6028], ["N", 0.7405, 0.4093, 0.8772], ["O", 0.6107, 0.3654, 0.8303], ["N", 0.7893, 0.8331, 0.8822], ["Si", 0.2728, 0.4675, 0.7185], ["N", 0.8664, 0.6441, 0.6099], ["Si", 0.6009, 0.1833, 0.9464], ["B", 0.2164, 0.0539, 0.7372], ["B", 0.5719, 0.9189, 0.9195], ["O", 0.0368, 0.0928, 0.6248], ["O", 0.5738, 0.3462, 0.7186], ["B", 0.6723, 0.7068, 0.8709], ["O", 0.0899, 0.0279, 0.6755], ["N", 0.2664, 0.6888, 0.649], ["N", 0.6344, 0.8238, 0.608], ["B", 0.9161, 0.3904, 0.6974], ["Si", 0.2943, 0.3725, 0.9421], ["N", 0.491, 0.5508, 0.7738], ["Si", 0.1376, 0.6755, 0.9587], ["O", 0.2015, 0.4985, 0.7451], ["Si", 0.4986, 0.6435, 0.9102], ["N", 0.2062, 0.9476, 0.7172], ["N", 0.7258, 0.5451, 0.7709], ["O", 0.4716, 0.1269, 0.969], ["O", 0.2471, 0.928, 0.662], ["Si", 0.4954, 0.6668, 0.6171], ["O", 0.3307, 0.1246, 0.8867], ["O", 0.1392, 0.219, 0.8765], ["N", 0.9819, 0.8326, 0.8272], ["N", 0.7654, 0.326, 0.7025], ["O", 0.7625, 0.0845, 0.6064], ["Si", 0.0039, 0.8485, 0.9516], ["B", 0.4846, 0.4997, 0.6529], ["B", 0.6702, 0.9599, 0.6186], ["O", 0.3546, 0.2943, 0.9238], ["N", 0.0687, 0.9582, 0.8696], ["Si", 0.6107, 0.3333, 0.6394], ["B", 0.7181, 0.007, 0.9544], ["B", 0.5745, 0.719, 0.7147], ["O", 0.971, 0.1983, 0.7641], ["N", 0.8462, 0.7248, 0.9637], ["B", 0.9021, 0.0895, 0.7833], ["N", 0.343, 0.5332, 0.928], ["O", 0.0002, 0.4787, 0.7158], ["B", 0.7135, 0.3625, 0.9052], ["B", 0.0861, 0.9499, 0.8414], ["O", 0.8663, 0.9525, 0.776], ["O", 0.4402, 0.6528, 0.7283], ["N", 0.5536, 0.1559, 0.6465], ["N", 0.611, 0.0284, 0.942], ["N", 0.6463, 0.6749, 0.7322], ["Si", 0.0287, 0.1674, 0.7352], ["Si", 0.0868, 0.5486, 0.7431], ["Si", 0.9752, 0.994, 0.6526], ["N", 0.6956, 0.6166, 0.8516], ["N", 0.0428, 0.5028, 0.8769], ["N", 0.5384, 0.4201, 0.6539], ["O", 0.0831, 0.7973, 0.7857], ["B", 0.3208, 0.605, 0.6624], ["N", 0.2212, 0.0794, 0.8342], ["N", 0.939, 0.6842, 0.876], ["O", 0.1708, 0.7323, 0.6961], ["B", 0.3588, 0.6655, 0.9383], ["N", 0.9912, 0.5238, 0.9617], ["B", 0.1815, 0.8074, 0.7196], ["B", 0.1141, 0.2379, 0.6274], ["B", 0.9955, 0.7475, 0.8077], ["Si", 0.1674, 0.7551, 0.6639], ["Si", 0.8686, 0.6768, 0.8443], ["Si", 0.2053, 0.119, 0.8691], ["Si", 0.7723, 0.637, 0.7403], ["B", 0.5303, 0.1348, 0.617], ["O", 0.6645, 0.9585, 0.8985], ["O", 0.4836, 0.0112, 0.6047], ["O", 0.1736, 0.3261, 0.6068], ["N", 0.8447, 0.4473, 0.9195], ["O", 0.2139, 0.7831, 0.6073], ["N", 0.6907, 0.864, 0.9613], ["B", 0.9322, 0.7348, 0.6329], ["O", 0.0261, 0.0082, 0.9605], ["Si", 0.8351, 0.4896, 0.789]]}, "definitions": "The barrier for holes is the channel's valence edge less the insulator's, and that for electrons is the insulator's conduction edge less the channel's. By our own rule, the glass's valence edge passes over one filled level for every 20 anions, which in oxides usually puts it 0.2 to 0.7 eV under the highest, and with nitrogen can put it further. Its conduction edge passes over up to as many empty levels that are spread over fewer than ten atoms.", "notes_on_the_results": {"why_null": "Most of this design's stacks have no gap, so charge can cross their interfaces and pin the line-up. The mean barriers are left null, as are those of each stack with no gap."}, "run_times": ["r²SCAN and HSE06 on the channel's crystal (4 atoms): 11 s on 16 vCPUs (Intel Xeon).", "melt, quench and vibrations of the glass with PET-MAD, 6 runs (134 atoms): 2,692 to 3,942 s each on 4 vCPUs (AMD EPYC).", "r²SCAN relaxation of the glass in the DFT code, 6 runs (134 atoms): 124 to 502 s each on 16 vCPUs (AMD EPYC, Intel Xeon).", "levels of the glass in the DFT code, once with HSE06 and twice with dielectric-dependent PBE0, 6 runs (134 atoms): 276 to 557 s each on 16 vCPUs (AMD EPYC, Intel Xeon).", "melt and quench of the insulator on the channel with PET-MAD, 10 runs (319 atoms): 770 to 2,719 s each on 16 vCPUs (AMD EPYC, Intel Xeon).", "r²SCAN relaxation of the stack in the DFT code, 10 runs (409 atoms): 427 to 879 s each on 16 vCPUs (Intel Xeon)."]}